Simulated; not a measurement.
{"formula": "MgCdO2", "space_group": "R-3m", "property": "vacancy", "of": {"defect": "O vacancy", "charge": 0}, "method": {"name": "r²SCAN supercell, relaxed in a fixed cell", "program": "dft", "known_error": "In 25 pure metals the vacancy's energy was 0.3 eV from the measured one on average and up to 1.1 eV off, and O's in twelve oxides 0.8 eV and up to 1.9; no alloy or metallic compound was checked, and of magnetic compounds only two oxides, whose O vacancies were 0.3 and 0.9 eV too high."}, "notes": ["It is in a supercell of 100 atoms that repeats every 10.5 Å.", "In the compound the chemical potential of O is at most its element's, and wherever it is lower, the vacancy costs less by as much.", "Only the neutral defect was calculated, though in a crystal with a gap a charged one may cost less.", "The remaining notes are on the crystal's structure and ground state.", "The gap of an oxide of Zn, Cd, In or tetravalent Sn in r²SCAN is often half the real one."], "structure": {"cell": {"a": 3.139, "c": 15.717}, "sites": [["Mg", "3a", 0, 0, 0], ["Cd", "3b", 0, 0, 0.5], ["O", "6c", 0, 0, 0.2604]], "relaxed_in": "r²SCAN", "starting_structure": "a calculated one from the Open Quantum Materials Database"}, "values": {"formation_energy_with_its_atom_put_in_its_element_eV": 4.32, "the_same_with_no_atom_moved_eV": 4.96, "element_as": "O₂ molecules", "change_of_net_moment_muB": 0.0}, "ground_state": {"method": "r²SCAN", "program": "dft", "energy_above_hull_meV_per_atom": 59, "magnetic_order": "none"}, "notes_on_the_results": {"notes": ["Relaxing moves the nearest atoms: 3 Mg by 0.16 Å outwards; 3 Cd by 0.17 Å inwards.", "The crystal's gap in r²SCAN is 2.06 eV, and the vacancy leaves 2.0 electrons in it, about 1.4 eV above the valence band.", "A learned potential (PET-OMat) gave DFT its first guess, and found no other low minimum by pushing the atoms around this vacancy."]}, "run_times": {"this_property": ["The learned potential PET-OMat, relaxations of a supercell with a vacancy (99 atoms, 1 defect position): 50 s on 16 vCPUs (AMD EPYC).", "r²SCAN relaxation in a fixed cell (99 atoms, 2×2×2 k-mesh, 4 steps): 1.9 min on 4 vCPUs (Intel Xeon Platinum 8488C).", "r²SCAN relaxation in a fixed cell (100 atoms, 2×2×2 k-mesh, 5 steps): 78 s on 16 vCPUs (Intel Xeon).", "r²SCAN single point, 6 runs: from 2 s (4 atoms, 200 k-points) to 2.2 min (99 atoms, 3×3×3 k-mesh) on 4 vCPUs, summing to 5.3 min.", "Together these used 63 vCPU-minutes.", "Its runs, timed or not, include those on the perfect crystal, but not any shared ones behind its element's energy."]}}